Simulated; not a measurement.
{"formula": "Zr2Ni2Si", "space_group": "C2/c", "property": "orbital make-up of the electronic states", "method": {"name": "r²SCAN, with Löwdin's projections of the states", "program": "our DFT code", "known_error": "In our tests on 61 crystals, our DFT code and VASP agreed within 0.05 eV on a centre and 1 point on a share nine times in ten, but another choice of orbitals often changes a share by 10 to 60% of itself, and typically moves a centre by 0.1 eV, or by 0.3 for an early metal's d and 0.7 for a metal's p."}, "notes": ["Our DFT code projects the states on free atoms' orbitals, made orthogonal by Löwdin's method, and our own script averages over energy, so counts and shares are approximate.", "A shell's centre is the mean energy of the middle 80% of its filled states, over all its element's atoms, and its marks are the means around their 10% and 90% points. Its count includes its share of the bonds, so a formally empty shell has one too.", "Energies are from the Fermi level, and states are counted down to −12 eV, or −17 for Zr 4d and Si 3p. A shell may have gaps between its marks, so its centre is a mean and needn't be a level. Weight in a distant band can pull a mark far out, and the centre too.", "Densities of states are of both spins, and are converged to about 5%, except beside narrow peaks and in dips. Those at the Fermi level are averaged over about 0.1 eV, so beside a steep edge they take in its tail.", "The rest of the states lies in shells that aren't named, such as most elements' outer s, or in no orbital, as between the atoms. Most metals' empty p shells aren't projected on, so their neighbours' counts and shares take in part of that weight."], "structure": {"cell": {"a": 8.777, "b": 5.121, "c": 7.03, "beta": 103.04}, "sites": [["Zr", "8f", 0.1487, 0.1272, 0.1465], ["Ni", "8f", 0.1313, 0.3754, 0.5004], ["Si", "4e", 0, 0.6611, 0.25]], "relaxed_in": "r²SCAN", "starting_structure": "a calculated one from the Alexandria database"}, "values": {"filled_shells": {"Zr 4d": {"electrons_per_atom": 3.1, "centre_eV": -2.16, "lower_mark_eV": -5.1, "upper_mark_eV": -0.2}, "Ni 3d": {"electrons_per_atom": 8.8, "centre_eV": -2.48, "lower_mark_eV": -3.8, "upper_mark_eV": -1.3}, "Si 3p": {"electrons_per_atom": 3.2, "centre_eV": -3.61, "lower_mark_eV": -5.7, "upper_mark_eV": -0.8}}, "states_at_the_fermi_level_per_eV_per_atom": 0.84, "mean_states_per_eV_per_atom_in_ranges_from_the_fermi_level": {"−1.5 to 0 eV": 0.77, "−0.3 to 0 eV": 0.92, "0 to 0.3 eV": 0.81, "0 to 1.5 eV": 0.73}, "shares_at_the_fermi_level_percent": {"Zr 4d": 54, "Ni 3d": 25, "Si 3p": 8, "the rest": 12}, "states_at_the_fermi_level_per_eV_per_atom_of_its_element": {"Zr 4d": 1.14, "Ni 3d": 0.53, "Si 3p": 0.35}}, "ground_state": {"method": "r²SCAN", "program": "our DFT code", "energy_above_hull_meV_per_atom": 67, "magnetic_order": "none"}, "notes_on_the_results": {"notes": ["Within 1.5 eV of the Fermi level the density of states, per eV and atom and averaged over about 0.1 eV, is highest (0.96) at −0.30 eV. Within 1.5 eV of the Fermi level it is lowest (0.42) at the upper end of that range."]}, "run_times": {"this_property": ["Our DFT code, r²SCAN single point with density of states (10 atoms, 320 k-points, 2,250-point k-mesh for the density of states): 27 s on 16 vCPUs (AMD EPYC)."]}}